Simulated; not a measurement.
{"material": "amorphous SiO₂/largely crystalline HfO₂ with an oxide layer of 75% Zr and 25% Ca", "family": "dipole layers between amorphous silica and largely crystalline hafnia", "design": {"dopant": "Zr", "codopant": "Ca", "share": 25}, "added_cations_1e14_per_cm2": {"Ca": 1.81, "Zr": 5.44}, "method": "Learned potentials made this structure. NEP89 quenched the two films, and PET-MAD relaxed them, and then, with every mass set to 25 u, melted the middle of the stack at 5000 K, held it at 3200 K for 4.5 ps, cooled it to 1400 K in 9 ps and then to 100 K, and relaxed it. r²SCAN at 500 eV (PAW, Γ point, dipole correction) then relaxed it for up to 12 steps, towards 0.12 eV/Å. Atoms tagged 0 stayed where the potentials put them, and those tagged 2 moved as one body. The undoped stacks' and crystalline oxides' values were calculated beforehand in the DFT code, with the same PAW files. A threshold shift is the vacuum step of a blank, which is the same stack with a layer of HfO₂, less this stack's.", "check_against_measurements": "This method missed its check: for six elements, differences between mean shifts were 0.32 V off, where 0.25 was allowed and predicting no change gives 0.44. That supports a large change's direction, and not its size. The other quantities are unchecked. No measured shift was compared for Ca. No measured shift was compared for Zr.", "limits": "There is no silicon channel, gate metal or fixed charge, and the layer was put at the interface by hand. The potentials have no explicit long-range electrostatics. PET-MAD's energies favour large dipoles more than r²SCAN's do, so it probably exaggerates differences between layers. The slab's free faces can set its gap. The melt's height is fixed by an assumed volume for each oxide, which the added thickness mostly repeats.", "note": "This is one small glass. Its step scatters from glass to glass by 0.6 to 1.2 V, depending on the layer, so only the mean of many is a prediction. A state's shares are as the DFT code divides it among the atoms, and another division would give other shares.", "zero_of_the_shifts": "The blank only adds HfO₂ to HfO₂, which should shift nothing, yet its vacuum step lies 0.26 ± 0.05 V from that of the stack with no layer, for an unknown cause. So the zero of these shifts is unsure by about that much, and those from the blank were mostly more negative than the measured ones.", "threshold_shift_of_all_cells_V": {"mean": -0.308, "standard_error": 0.065, "cells": 126, "mean_from_the_stack_with_no_layer": -0.053}, "r2SCAN": {"vacuum_step_hafnia_less_silica_eV": -0.982, "slab_gap_eV": 4.483, "highest_filled_state_shares": {"Si": 0.0, "O": 0.95, "Hf": 0.02, "Ca": 0.0, "Zr": 0.03}, "lowest_empty_state_shares": {"Si": 0.0, "O": 0.38, "Hf": 0.27, "Ca": 0.0, "Zr": 0.35}, "threshold_shift_V": -0.558, "largest_force_left_eV_per_angstrom": 0.107, "dopants": {"Ca": {"effective_coordination_number": 5.56, "oxygen_bond_angstrom": 2.415, "share_of_its_oxygens_on_Si": 0.64, "share_of_its_oxygens_on_Hf": 0.64}, "Zr": {"effective_coordination_number": 5.3, "oxygen_bond_angstrom": 2.092, "share_of_its_oxygens_on_Si": 0.28, "share_of_its_oxygens_on_Hf": 0.76}}, "Si_O_Si_bridges": 40, "oxygens_on_one_Si": 16, "O_O_bonds": 0}, "structure_from_the_learned_potentials": {"cell_angstrom": [10.5, 10.5, 30.0], "elements": "Si O Si O O O O Si Si Si O Si Si O O O O O Si O O O Si Si O O Si O O Si Si O Si O O O O O Si O O Si O O O O O Si Si O O O O Si Si O O O O O O Si Si O O O O Si O Si O O O Hf Hf O Hf Hf O Hf Hf O O O O O O O O O Hf Hf Hf O O O O O O O Hf Hf Hf Hf O O O O Hf O O O Hf O O Hf O O O O O Hf O O O O O Hf O O O O Hf O Hf Hf Hf Hf O O O O O Hf O O Ca Ca O Zr Zr O O O O O Zr O Zr O Zr Zr O O O O", "tags": "1111100100001101100111010101011000010011100001010010110000011100101110112221112112112111112221111212111212121111121222121121221211121111121112211111111111111111111111", "positions_angstrom": [[6.4, 6.887, 10.054], [0.618, 10.417, 12.51], [9.732, 7.042, 15.544], [2.16, 3.145, 12.438], [7.175, 0.331, 10.189], [4.228, 0.771, 6.43], [3.615, 0.023, 8.785], [10.184, 6.015, 10.512], [8.544, 1.323, 6.546], [1.654, 8.799, 7.05], [7.317, 7.693, 6.527], [6.32, 3.353, 6.582], [7.652, 4.573, 11.393], [7.009, 3.282, 10.62], [10.498, 6.438, 8.971], [6.876, 8.308, 10.643], [8.855, 5.11, 10.443], [3.289, 8.769, 6.881], [4.272, 9.977, 7.4], [4.755, 9.866, 10.949], [10.493, 2.442, 11.347], [6.593, 5.867, 11.325], [1.027, 1.058, 6.262], [5.71, 2.984, 9.668], [3.034, 5.487, 8.447], [3.227, 5.764, 11.217], [7.544, 6.204, 7.17], [10.19, 7.442, 11.253], [8.376, 9.32, 8.41], [3.82, 0.713, 11.092], [8.029, 10.359, 13.468], [3.107, 3.1, 7.556], [0.102, 6.146, 7.392], [7.594, 2.522, 5.998], [7.888, 10.376, 6.13], [6.622, 10.022, 12.7], [9.104, 5.886, 6.863], [1.35, 9.315, 8.592], [1.204, 3.523, 11.16], [9.824, 0.157, 10.276], [9.134, 1.749, 19.67], [2.081, 4.222, 8.092], [1.308, 1.248, 7.867], [0.946, 4.78, 7.084], [2.177, 1.953, 5.483], [0.624, 5.035, 11.473], [8.712, 1.345, 8.19], [6.357, 9.764, 11.11], [7.343, 9.203, 7.13], [6.665, 4.953, 6.59], [8.73, 1.006, 12.547], [1.139, 9.95, 6.003], [4.732, 1.916, 10.46], [3.938, 5.645, 9.78], [8.544, 0.18, 9.314], [5.803, 9.532, 7.522], [6.145, 2.661, 8.061], [0.892, 7.412, 6.742], [7.179, 6.339, 8.749], [8.9, 9.016, 13.509], [1.594, 3.622, 9.569], [10.116, 0.904, 11.712], [2.012, 0.276, 8.978], [4.918, 3.121, 5.745], [10.359, 5.734, 16.277], [10.025, 1.533, 5.901], [2.245, 0.795, 10.501], [7.486, 3.148, 16.954], [4.903, 4.361, 9.664], [3.613, 2.255, 6.256], [4.849, 6.986, 9.626], [5.641, 5.766, 16.094], [2.061, 9.688, 22.668], [9.067, 8.017, 23.798], [0.328, 5.58, 22.19], [0.396, 6.316, 20.219], [9.07, 2.665, 21.557], [0.224, 0.369, 19.403], [9.076, 4.59, 22.695], [5.509, 7.762, 20.09], [9.516, 1.369, 15.868], [7.318, 6.772, 23.926], [3.709, 1.368, 17.414], [7.358, 1.101, 21.391], [5.565, 1.624, 23.372], [7.081, 9.095, 20.201], [9.025, 6.941, 18.331], [3.924, 9.093, 20.135], [4.81, 7.621, 13.43], [5.573, 1.786, 19.718], [3.808, 0.289, 23.205], [7.309, 0.288, 23.217], [5.564, 8.025, 23.792], [0.204, 1.979, 14.475], [3.822, 3.667, 21.148], [4.241, 2.01, 14.778], [2.012, 6.997, 18.124], [3.819, 9.211, 24.508], [2.036, 9.743, 18.628], [9.068, 1.62, 23.388], [7.152, 6.294, 17.505], [3.445, 6.242, 13.152], [3.805, 6.526, 16.904], [3.828, 5.583, 22.188], [3.773, 6.484, 20.294], [2.066, 1.624, 23.37], [6.07, 3.03, 16.171], [2.056, 7.118, 21.991], [7.353, 0.554, 19.374], [3.744, 1.098, 21.367], [2.207, 10.448, 14.998], [3.074, 5.768, 15.16], [2.078, 2.666, 21.566], [5.578, 4.597, 22.685], [9.026, 9.836, 18.879], [0.306, 0.286, 23.215], [5.558, 7.117, 21.986], [3.817, 6.77, 23.929], [7.585, 1.577, 17.456], [0.313, 9.206, 24.517], [5.663, 10.347, 18.166], [3.948, 0.541, 19.338], [7.307, 9.209, 24.517], [0.348, 8.942, 20.332], [2.077, 4.594, 22.687], [0.318, 6.766, 23.935], [7.332, 3.665, 21.165], [7.332, 5.581, 22.188], [0.326, 3.639, 21.184], [0.719, 3.934, 18.23], [2.247, 3.157, 15.603], [5.566, 9.689, 22.656], [2.283, 1.802, 14.036], [5.444, 7.224, 18.121], [2.327, 2.979, 17.627], [0.323, 5.809, 18.238], [5.575, 2.696, 21.584], [2.063, 8.02, 23.797], [7.23, 6.462, 20.177], [2.149, 1.847, 19.457], [0.432, 1.059, 21.36], [9.07, 7.113, 21.99], [9.061, 9.684, 22.671], [2.161, 7.915, 20.048], [4.835, 4.796, 13.569], [0.018, 8.407, 16.028], [6.683, 6.245, 13.875], [9.989, 4.287, 14.137], [8.092, 6.95, 15.779], [0.219, 8.385, 12.862], [4.365, 3.98, 15.315], [3.269, 8.333, 16.073], [3.496, 0.567, 12.71], [2.206, 7.975, 13.308], [10.089, 6.718, 13.992], [8.78, 3.228, 15.952], [1.649, 9.403, 16.652], [8.056, 4.497, 12.941], [3.807, 9.325, 14.048], [5.253, 9.938, 15.201], [8.923, 8.041, 20.06], [5.466, 0.934, 16.402], [7.941, 0.457, 14.983], [0.39, 0.743, 17.223], [3.605, 4.492, 17.458], [7.508, 4.411, 17.928]]}, "structure_after_r2SCAN": {"cell_angstrom": [10.5, 10.5, 30.0], "elements": "Si O Si O O O O Si Si Si O Si Si O O O O O Si O O O Si Si O O Si O O Si Si O Si O O O O O Si O O Si O O O O O Si Si O O O O Si Si O O O O O O Si Si O O O O Si O Si O O O Hf Hf O Hf Hf O Hf Hf O O O O O O O O O Hf Hf Hf O O O O O O O Hf Hf Hf Hf O O O O Hf O O O Hf O O Hf O O O O O Hf O O O O O Hf O O O O Hf O Hf Hf Hf Hf O O O O O Hf O O Ca Ca O Zr Zr O O O O O Zr O Zr O Zr Zr O O O O", "tags": "1111100100001101100111010101011000010011100001010010110000011100101110112221112112112111112221111212111212121111121222121121221211121111121112211111111111111111111111", "positions_angstrom": [[6.39, 6.933, 10.024], [0.602, 10.641, 12.51], [9.648, 7.291, 15.344], [2.165, 3.236, 12.315], [7.148, 0.36, 10.136], [4.228, 0.771, 6.43], [3.615, 0.023, 8.785], [10.159, 6.111, 10.513], [8.544, 1.323, 6.546], [1.654, 8.799, 7.05], [7.317, 7.693, 6.527], [6.32, 3.353, 6.582], [7.634, 4.636, 11.386], [7.02, 3.336, 10.606], [10.498, 6.438, 8.971], [6.847, 8.357, 10.625], [8.842, 5.192, 10.458], [3.289, 8.769, 6.881], [4.272, 9.977, 7.4], [4.711, 9.909, 10.919], [10.43, 2.578, 11.275], [6.57, 5.923, 11.294], [1.027, 1.058, 6.262], [5.727, 3.033, 9.65], [3.034, 5.487, 8.447], [3.178, 5.84, 11.134], [7.544, 6.204, 7.17], [10.157, 7.576, 11.17], [8.376, 9.32, 8.41], [3.815, 0.786, 11.035], [7.964, 10.528, 13.376], [3.107, 3.1, 7.556], [0.102, 6.146, 7.392], [7.594, 2.522, 5.998], [7.888, 10.376, 6.13], [6.559, 10.147, 12.636], [9.104, 5.886, 6.863], [1.35, 9.315, 8.592], [1.163, 3.629, 11.108], [9.809, 0.2, 10.296], [9.093, 2.1, 19.398], [2.081, 4.222, 8.092], [1.308, 1.248, 7.867], [0.946, 4.78, 7.084], [2.177, 1.953, 5.483], [0.611, 5.143, 11.468], [8.712, 1.345, 8.19], [6.315, 9.816, 11.063], [7.343, 9.203, 7.13], [6.665, 4.953, 6.59], [8.648, 1.181, 12.455], [1.139, 9.95, 6.003], [4.738, 1.967, 10.408], [3.949, 5.689, 9.746], [8.544, 0.18, 9.314], [5.803, 9.532, 7.522], [6.145, 2.661, 8.061], [0.892, 7.412, 6.742], [7.179, 6.339, 8.749], [8.866, 9.211, 13.38], [1.548, 3.658, 9.534], [10.066, 1.06, 11.684], [2.012, 0.276, 8.978], [4.918, 3.121, 5.745], [10.31, 5.999, 16.07], [10.025, 1.533, 5.901], [2.234, 0.842, 10.472], [7.476, 3.445, 16.737], [4.927, 4.416, 9.649], [3.613, 2.255, 6.256], [4.846, 7.037, 9.574], [5.596, 6.0, 15.941], [2.01, 10.062, 22.38], [9.016, 8.39, 23.51], [0.276, 5.954, 21.902], [0.36, 6.692, 19.957], [9.02, 3.037, 21.274], [0.183, 0.725, 19.148], [9.025, 4.964, 22.408], [5.46, 8.17, 19.81], [9.456, 1.603, 15.706], [7.266, 7.145, 23.638], [3.71, 1.718, 17.2], [7.307, 1.496, 21.119], [5.514, 1.998, 23.085], [7.063, 9.449, 19.993], [9.018, 7.267, 18.083], [3.879, 9.464, 19.935], [4.811, 7.802, 13.281], [5.54, 2.161, 19.441], [3.757, 0.662, 22.917], [7.258, 0.662, 22.929], [5.513, 8.398, 23.504], [0.163, 2.178, 14.332], [3.768, 4.052, 20.856], [4.235, 2.227, 14.624], [1.922, 7.383, 17.838], [3.768, 9.584, 24.22], [2.036, 10.068, 18.403], [9.016, 1.994, 23.1], [7.111, 6.583, 17.383], [3.416, 6.456, 13.02], [3.803, 6.767, 16.722], [3.776, 5.957, 21.9], [3.72, 6.856, 19.988], [2.015, 1.998, 23.082], [6.088, 3.321, 15.915], [2.005, 7.491, 21.704], [7.306, 0.89, 19.137], [3.711, 1.496, 21.094], [2.205, 10.636, 14.879], [3.035, 5.983, 14.982], [2.025, 3.044, 21.292], [5.526, 4.971, 22.397], [8.976, 10.182, 18.606], [0.255, 0.66, 22.928], [5.506, 7.49, 21.698], [3.766, 7.143, 23.641], [7.541, 1.871, 17.235], [0.262, 9.58, 24.229], [5.615, 10.648, 17.984], [3.914, 0.893, 19.094], [7.255, 9.583, 24.229], [0.302, 9.318, 20.074], [2.025, 4.968, 22.399], [0.266, 7.139, 23.647], [7.284, 4.055, 20.879], [7.281, 5.954, 21.9], [0.273, 4.021, 20.903], [0.677, 4.244, 18.001], [2.211, 3.406, 15.386], [5.515, 10.063, 22.368], [2.252, 1.954, 13.917], [5.394, 7.586, 17.865], [2.266, 3.266, 17.397], [0.292, 6.116, 18.008], [5.523, 3.073, 21.298], [2.012, 8.394, 23.509], [7.154, 6.815, 19.81], [2.083, 2.171, 19.216], [0.374, 1.451, 21.091], [9.019, 7.487, 21.702], [9.01, 10.058, 22.383], [2.123, 8.284, 19.778], [4.816, 5.006, 13.41], [-0.038, 8.666, 15.746], [6.676, 6.427, 13.759], [10.03, 4.514, 14.033], [8.026, 7.202, 15.617], [0.203, 8.572, 12.75], [4.341, 4.215, 15.135], [3.253, 8.54, 15.85], [3.511, 0.713, 12.644], [2.186, 8.17, 13.149], [10.0, 6.914, 13.802], [8.794, 3.49, 15.777], [1.622, 9.572, 16.472], [8.026, 4.596, 12.933], [3.834, 9.493, 13.931], [5.241, 10.152, 15.088], [8.901, 8.41, 19.775], [5.466, 1.225, 16.175], [7.858, 0.654, 14.873], [0.371, 1.018, 17.01], [3.541, 4.77, 17.283], [7.492, 4.69, 17.731]]}, "run_times": ["melt and quench of 2 cells with the learned potential PET-MAD, 64 runs (166 atoms): 1,982 to 6,646 s each on 4 vCPUs (AMD EPYC, Intel Xeon).", "r²SCAN relaxation, 126 runs (166 atoms): 110 to 870 s each on 16 vCPUs (AMD EPYC, Intel Xeon).", "HSE06 single point, 4 runs (166 atoms): 451 to 991 s each on 16 vCPUs (AMD EPYC, Intel Xeon)."]}